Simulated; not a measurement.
{"formula": "Na4MgTeO6", "space_group": "C2", "property": "point defect", "of": {"defect": "Na vacancy", "site": ["Na", "2a", 0, 0, 0]}, "method": {"name": "HSE06 supercell at one k-point, with the atoms held where r²SCAN left them after a search in PBEsol, and corrected for its size", "program": "VASP 6.6.1, with our DFT code for the band gap and the permittivities, and pydefect 0.10.1 for the correction", "known_error": "This sort of defect wasn't checked systematically, but donors' levels deeper than 0.1 eV were 0.3 eV from measured ones on average, and anion vacancies' 0.5 eV; it binds localised holes less deeply than our study in r²SCAN, by up to 2 eV in the widest gaps."}, "notes": ["The remaining notes are on the crystal's structure and ground state.", "The gap in r²SCAN is typically 20 to 30% too narrow, by our tests."], "caution": "Some of these results are doubtful; see the notes after them.", "structure": {"cell": {"a": 5.449, "b": 9.397, "c": 5.67, "beta": 109.25}, "sites": [["Na", "2a", 0, 0, 0], ["Na", "2a", 0, 0.3177, 0], ["Na", "2a", 0, 0.6637, 0], ["Na", "2b", 0, 0.1597, 0.5], ["Mg", "2b", 0, 0.8273, 0.5], ["Te", "2b", 0, 0.4927, 0.5], ["O", "4c", 0.2001, 0.6477, 0.7077], ["O", "4c", 0.225, 0.4811, 0.296], ["O", "4c", 0.2361, 0.351, 0.709]], "relaxed_in": "r²SCAN", "starting_structure": "a guess, made by putting other elements into another crystal's structure, and relaxing or resizing it with learned potentials"}, "values": {"host_band_gap_eV": 4.6, "stable_charges": [0, -1], "further_charges_may_be_stable": true, "transition_levels": [{"charges": "0/-1", "above_valence_band_eV": 0.94, "below_conduction_band_eV": 3.66}]}, "ground_state": {"method": "r²SCAN", "program": "our DFT code", "energy_above_hull_meV_per_atom": 0, "magnetic_order": "none"}, "notes_on_the_results": {"notes": ["Charges from +3 to −1 were calculated, in a supercell of 96 atoms whose images lie 10.9 Å apart. There, at one mean-value k-point, away from Γ, VASP relaxed 17 defect structures with PBEsol, and then, with r²SCAN, the best at each charge that the defect held. A relaxation stops, often at its first step in the second functional, once it is predicted to gain under 4 meV more in the first or 8 meV in the second, and that gain is counted. One that runs out of steps may have up to 50 meV left. The size correction (after Kumagai and Oba) uses a static permittivity of 6.8 to 10.8 by axis. Of three sites it is on the one that is lowest at a charge of −1, by 0.00 and 0.38 eV in PBEsol. Its other charges were started only there, and on another site its levels may differ. Of the four sites that Na has, only three were calculated.", "VASP then ran HSE06 on two of the defect's structures and on the perfect cell, with the atoms held. Those are the states that were stable in r²SCAN or might become so, and the hybrid hasn't tested any other charge. The valence-band top is the perfect cell's highest level, moved by r²SCAN's step from its k-point to the true top, and the gap of 4.6 eV is HSE06's by our DFT code. These values leave out spin–orbit coupling, which hardly changes the ground state's gap.", "As the Fermi level rises through the gap, the defect's charge goes from 0 to −1. (0/−1) lies 0.94 eV above the valence-band top and 3.66 eV below the conduction-band bottom. No positive state was found to be stable in the gap (but no starting structure put a second hole into the first one's distortion).", "Counting from the valence-band top, the study from r²SCAN's energies, in the same gap, has (0/−1) at 1.69 eV. That study's energy at a charge of 0 isn't plain r²SCAN's, whose self-interaction tends to spread a carrier. The trapped hole's energy is taken from its orbital, as calculated in the same structure without that carrier.", "At a charge of −1, its 6 nearest O (at first 2.28 to 2.60 Å away) move about 0.05 Å outwards. At a charge of 0, with one unpaired electron and 91% of the atoms' spin on two O, its 6 nearest O (at first 2.28 to 2.60 Å away) move about 0.05 Å outwards.", "With self-interaction taken out, the study in r²SCAN traps a hole 1.69 eV from the valence-band top, at a charge of 0. Methods can differ by half an eV or more on such a carrier, even on one structure.", "The study in r²SCAN has these doubts, which the hybrid hasn't tested. With the Fermi level at the valence-band top, Mg on Na's site and a distant vacancy of Mg together cost 1.6 eV less, so there this vacancy may turn into such a pair.", "HSE06 often makes so wide a gap too narrow, by a few tenths of an eV or, in the widest, by over 2 eV, so levels may lie further from one edge or both than is given, and one just inside the true gap may be missed.", "Another form of this crystal is 1 meV per atom lower, so this one may be unstable to a distortion that this supercell can't hold."]}, "run_times": {"this_property": ["Our DFT code, r²SCAN single point (12 atoms, 84 k-points): 12 s on 4 vCPUs (Intel Xeon).", "Our DFT code, HSE06 single point with band energies (12 atoms, 36 k-points, bands at 1 k-point): 48 s on 16 vCPUs (Intel Xeon).", "Our DFT code, r²SCAN single point with band energies (12 atoms, 135 k-points, bands at 4 k-points): 17 s on 4 vCPUs (Intel Xeon).", "Our DFT code, r²SCAN DFPT Γ-point phonons, permittivity and Born charges with their ground state (12 atoms, 84 k-points, further k-points of its own for the field's response): 41 s on 16 vCPUs (Intel Xeon).", "pydefect, finite-size charge corrections, 27 runs: 1 to 4 s each on 4 vCPUs, summing to 55 s.", "Its runs, timed or not, include those on the perfect crystal, and the semilocal search for the defect's structures."]}}